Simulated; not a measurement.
{"formula": "PdSnAs", "space_group": "F-43m", "property": "optical response and colour of a metal", "method": {"name": "r²SCAN", "program": "dft", "known_error": "In our tests on 21 metals, its reflectance near 633 nm missed the measured one by 4 percentage points in the median, but by 19 to 28 in copper, TiN and AuAl₂, and in an earlier test by 38 in VN."}, "notes": ["The spectrum is that of independent particles, without local fields or spin–orbit coupling. The free electrons' damping isn't calculated, but taken as 0.1 eV. The transitions between bands are smeared by 0.1 eV, and their lifetimes, which would smooth peaks and dips, are left out.", "A reflectance is a flat surface's at normal incidence, and the colour is that of its mirror reflection in daylight. They and ε are means over polarisations. The film is free-standing and has that mean ε, and the sunlight is AM1.5G. The sphere is far smaller than the wavelength, and a value for a range is a mean over photon energy. The dip is the lowest clear local minimum from 390 to 750 nm, and its place is only rough.", "The lowest plasmon is taken as the first energy at which ε₁ rises through zero with an ε₂ under 2, or under 5 if that zero is sharp. The strongest peak of energy loss can lie far higher. Over 8 eV ε₁ often grazes zero, so the plasmon can be many eV wide, and another zero could have counted. Its energy hasn't been tested against measurement."], "structure": {"cell": {"a": 6.313}, "sites": [["Pd", "4a", 0, 0, 0], ["Sn", "4c", 0.25, 0.25, 0.25], ["As", "4d", 0.75, 0.75, 0.75]], "relaxed_in": "r²SCAN", "starting_structure": "a calculated one from the Alexandria database"}, "values": {"unscreened_plasma_energy_of_free_electrons_eV": 6.14, "lowest_plasmon_eV": 15.86, "interband_onset_eV": null, "reflectance_percent": {"450 nm": 58, "550 nm": 56, "633 nm": 61, "650 nm": 61}, "permittivity_at_633_nm": {"ε1": -3.7, "ε2": 27}, "dip_in_reflectance": {"wavelength_nm": 510, "reflectance_percent": 53}, "interband_ε2": {"0.5 eV": 38, "0.75 eV": 5.2, "1 eV": 4.4, "1.25 eV": 13, "1.5 eV": 17, "2 eV": 24, "3 eV": 15, "5 eV": 8.4}, "plasmonic_quality_−ε1/ε2_at_633_nm": 0.14, "colour_CIELAB": {"L*": 80, "a*": 4, "b*": -1, "C*": 4}, "sunlight_absorbed_by_an_opaque_piece_percent": 40, "daylight_through_a_10_nm_film_percent": 20, "absorption_of_a_small_sphere_in_water_um2_per_um3": {"400 to 700 nm": 13, "700 to 1350 nm": 6.6}, "mean_interband_ε2_from_800_to_2500_nm": 12}, "ground_state": {"method": "r²SCAN", "program": "dft", "energy_above_hull_meV_per_atom": 150, "magnetic_order": "none"}, "notes_on_the_results": {"notes": ["The mean ε₁ first rises through zero at 1.21 eV, but with an ε₂ of 14 that is too damped to count as a plasmon. The lowest zero that is sharp, or has little loss, is the plasmon at 15.86 eV.", "Up to 8 eV, the mean ε₂ of the transitions between bands has a local peak of 31 at 1.8 eV. It is already over 1 at 0.3 eV, the lowest energy that is looked at, so no onset is given. A clear window, in which it stays under 1 just above the plasmon, is looked for only where the plasmon lies under 5 eV.", "Between 0.5 and 5 eV, a small sphere of it in water absorbs with its most prominent peak at 1.09 eV, where its cross-section for each volume is 11 μm² per μm³ and ε is −5.8 + 10i. By 5 eV that cross-section has risen further, to 64. The sphere's plasmon needs ε₁ near −3.5 and a small ε₂.", "The remaining notes are on the crystal's structure and ground state.", "Another structure of this formula, one from Alexandria in space group P2_1/c, lies 137 meV per atom below the crystal."]}, "run_times": {"this_property": ["r²SCAN single point with independent-particle optics (3 atoms, 1,024 k-points, 48 bands, k·p interpolation between the k-points): 35 s on 4 vCPUs (Intel Xeon)."]}}